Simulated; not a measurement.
{"formula": "GeSi", "crystal": "ordered SiGe", "space_group": "F-43m", "property": "how much a point defect lowers the lattice thermal conductivity", "of": {"defect": "Nb on Ge's site", "site": "4a (0, 0, 0)", "charge": -1, "unpaired_electrons": 2, "guest's_distance_from_that_site_in_r²SCAN_Å": 0.0, "masses_amu": {"Nb": 92.9, "Ge": 72.6}, "1e20_per_cm3_as_percent_of_the_atoms": 0.21}, "series": ["Defects on Ge's site in ordered SiGe, at a charge of −1, as scatterers of heat", "Nb on Ge's site in ordered SiGe, at each charge, as a scatterer of heat", "Nb on Ge's site in different crystals, at a charge of −1, as a scatterer of heat"], "method": {"programs": "VASP 6.6.1 for the forces, phono3py 4.13 for three-phonon scattering and the Boltzmann equation, FourPhonon 1.3 for four-phonon scattering, and our own scripts for the sum over the three lowest branches, isotope scattering (by Tamura's formula), relaxations, force constants and T-matrix", "steps": ["The defect's spin and starting structure were taken from a separate search of ours in VASP, among several structures. By that search's energies in r²SCAN, set against HSE06's band edges, this is its stable charge for Fermi levels from 0.38 to 1.09 eV above the valence-band top, in a gap of 1.09 eV.", "It was relaxed in r²SCAN in supercells of 64 and 216 sites, and from r²SCAN's structure in HSE06 and in PBEsol in 64, each at that method's own lattice constants, in a uniform background charge, with its spin held. Since one k-point can distort a defect in the small supercell, r²SCAN relaxed it there with 4 symmetric ones, and the force that one alone then leaves was taken out of the other two methods' relaxations. Its distances and stretching constants are given for the large supercell in r²SCAN, and for the small one in the other two. ", "In each of those, force constants were calculated for the guest and its first neighbours, and for any far-moved or spin-bearing atoms and their neighbours, by moves of ±0.02 Å, with symmetry used for equivalent atoms. In r²SCAN's small supercell that was done for the nearest 17 atoms, out to about the second neighbours, and every method takes the outer ones' part from there. HSE06 and PBEsol take the change from the small supercell to the large one from r²SCAN. Further out, to about 11 Å, the change in the force constants comes from the defect's strain and the pure crystal's third-order constants.", "Each phonon's rate of scattering is the T-matrix's, which holds to all orders for one defect in an endless crystal (after Mingo and others, 2010). It's averaged over the defect's orientations, multiplied by the concentration, and added to the phonon's other rates. A rate that is given for a frequency is a weighted mean over the phonons within about 12% of it, each scaled to it as the fourth power (or within about 20% and as the square, for the pure crystal's). So near a sharp resonance it can be far from the rate at that very frequency. Mass and bonds interfere, so their separate parts don't add up to the whole. A resonance here is a frequency at which one scattering channel's phase shift rises through an odd multiple of π/2, where that channel scatters as strongly as it can. It may be sharp or very broad, and is counted only if the shift goes on by at least 0.1π before it falls back. The shifts are found with the crystal's spectrum smoothed over about 0.2% of its highest frequency, so a resonance that needs a sharper feature of that spectrum, such as a flat band's edge, isn't counted. In 200 tests on coarser grids of frequencies and wavevectors, 96% gave the same result within 3%. In the others the lowest resonance moved by up to 60%, or was found on only one grid.", "The pure crystal was relaxed in each method, at 0 K and with no thermal expansion. HSE06's was relaxed in r²SCAN with the hybrid's change in the forces and stress added, as found in a supercell of 64 atoms.", "Its harmonic force constants come from moving each atom by ±0.02 Å, in r²SCAN in a supercell of 216 atoms. HSE06's and PBEsol's are those, plus the method's own difference from r²SCAN in 64 atoms. Each supercell has one k-point, away from Γ, and a cutoff of 420 eV. The host's Ge has its d shell in the PAW core. The dipoles' long-range part has VASP's Born charges in PBEsol, and the electronic permittivity in r²SCAN from our DFT code.", "Its third- and fourth-order constants were fitted to the forces in small, randomly shaken supercells, in r²SCAN and in PBEsol. HSE06 has no fit of its own. It takes r²SCAN's, with the third order multiplied by 1.01, the ratio of the two methods' cubic forces in one shaken supercell.", "The conductivity is the lattice's alone, with three-phonon, four-phonon and natural isotope scattering, and is a mean over directions unless one is named. Relaxation times were summed over a mesh of 29,791 wavevectors, except in the three lowest branches, which our own script summed over 6,000 distinct ones that crowd towards Γ. There the three- and four-phonon rates are interpolated, with the three-phonon ones near Γ calculated on meshes two and four times as fine. For longer waves than were calculated, both are taken to fall as the square of the frequency. What the full solution of the Boltzmann equation adds to the relaxation times' result was taken from a mesh of 9,261 wavevectors, and the tunnelling between branches was added."], "known_error": "This method missed our pass mark against measurements at 300 K. For 11 impurities that give few free carriers, r²SCAN's added thermal resistivity is typically off by a factor of 1.6, either way, where the mark was 1.5. The worst three are off by 2.5 to 3, and the conductivity itself typically by 22%. Of 21 pairs of their samples that differ clearly, 15 are in the right order. A twelfth impurity gave no result. It's much worse for dopants that give free carriers. For five in Si, 3C-SiC and GaN, the measured added resistivity is typically four times r²SCAN's, and can be far more, probably because the carriers' own scattering is left out. So these values aren't those of a crystal with that many free carriers. The change in the force constants is cut off beyond the nearest atoms, in every method alike. Against r²SCAN's own forces for a frozen sound wave, on ten dopants, that put the bonds' part of the scattering off by about 10% in the middle of the acoustic band, and by a typical factor of 1.5 (2.7 at worst) at the lowest frequencies tested, either way. Against published calculations of 12 defects, r²SCAN's added resistivity is within 40% for nine. For three shallow dopants it's about two to four times smaller than theirs, which we haven't explained."}, "results": {"r²SCAN": {"mean_conductivity_at_300_K_without_free_carriers_W_per_m_K": {"pure": 128, "1e17 per cm³": 127, "1e18 per cm³": 123, "1e19 per cm³": 99.4, "1e20 per cm³": 51.2, "1e21 per cm³": 20.0}, "defects_per_cm3_that_lower_it_by": {"a tenth": 3.3e+18, "half": 5.4e+19}, "with_1e20_defects_per_cm3": {"fall_at_300_K_percent": 60, "added_thermal_resistivity_at_300_K_m_K_per_kW": 12, "conductivity_at_300_K_with_part_of_the_scattering_W_per_m_K": {"the change of mass alone": 113, "the change of the bonds alone": 53.3}, "other_conductivities_W_per_m_K": {"at 200 K": {"pure": 194, "with_defects": 72.0}, "at 400 K": {"pure": 95.0, "with_defects": 41.4}, "at 600 K": {"pure": 61.1, "with_defects": 30.9}, "with boundaries that limit free paths to 20 nm, at 300 K": {"pure": 10.5, "with_defects": 7.56}, "with boundaries that limit free paths to 100 nm, at 300 K": {"pure": 29.5, "with_defects": 15.3}, "with boundaries that limit free paths to 1000 nm, at 300 K": {"pure": 73.1, "with_defects": 28.1}}, "below_which_half_of_the_heat_is_carried_by_relaxation_times_at_300_K": {"frequency_THz": {"pure": 2.1}, "free_path_nm": {"pure": 780}}, "mean_scattering_rates_of_phonons_at_300_K_per_ns": {"0.5 THz": {"by_the_defects": 0.035, "by_their_mass_alone": 0.00077, "by_their_bonds_alone": 0.034, "in_the_pure_crystal": 0.74}, "1 THz": {"by_the_defects": 0.59, "by_their_mass_alone": 0.014, "by_their_bonds_alone": 0.57, "in_the_pure_crystal": 1.9}, "1.5 THz": {"by_the_defects": 3.6, "by_their_mass_alone": 0.087, "by_their_bonds_alone": 3.4, "in_the_pure_crystal": 2.6}, "2 THz": {"by_the_defects": 21, "by_their_mass_alone": 0.43, "by_their_bonds_alone": 17, "in_the_pure_crystal": 4.0}, "3 THz": {"by_the_defects": 130, "by_their_mass_alone": 6.8, "by_their_bonds_alone": 130, "in_the_pure_crystal": 22}, "4 THz": {"by_the_defects": 71, "by_their_mass_alone": 5.6, "by_their_bonds_alone": 67, "in_the_pure_crystal": 33}}}, "lowest_resonance": {"frequency_THz": 2.5}, "the_guest's_neighbours": [{"to": "4 Si", "distance_Å": 2.5, "stretching_constant_eV_per_Å2": 9.2}], "Ge's_neighbours_in_the_pure_crystal": [{"to": "4 Si", "distance_Å": 2.4, "stretching_constant_eV_per_Å2": 7.3}], "principal_stiffnesses_against_moving_that_atom_alone_eV_per_Å2": {"Nb": [14.0, 14.0, 14.0], "Ge in the pure crystal": [12.7, 12.7, 12.7]}}, "HSE06": {"mean_conductivity_at_300_K_without_free_carriers_W_per_m_K": {"pure": 133, "1e17 per cm³": 133, "1e18 per cm³": 128, "1e19 per cm³": 102, "1e20 per cm³": 52.6, "1e21 per cm³": 20.8}, "defects_per_cm3_that_lower_it_by": {"a tenth": 2.9e+18, "half": 5.1e+19}, "with_1e20_defects_per_cm3": {"fall_at_300_K_percent": 61, "added_thermal_resistivity_at_300_K_m_K_per_kW": 12, "conductivity_at_300_K_with_part_of_the_scattering_W_per_m_K": {"the change of mass alone": 118, "the change of the bonds alone": 54.7}, "other_conductivities_W_per_m_K": {"at 200 K": {"pure": 203, "with_defects": 74.5}, "at 400 K": {"pure": 99.5, "with_defects": 42.4}, "at 600 K": {"pure": 64.4, "with_defects": 31.6}, "with boundaries that limit free paths to 20 nm, at 300 K": {"pure": 10.7, "with_defects": 7.72}, "with boundaries that limit free paths to 100 nm, at 300 K": {"pure": 30.5, "with_defects": 15.6}, "with boundaries that limit free paths to 1000 nm, at 300 K": {"pure": 75.5, "with_defects": 28.2}}, "below_which_half_of_the_heat_is_carried_by_relaxation_times_at_300_K": {"frequency_THz": {"pure": 2.2}, "free_path_nm": {"pure": 810}}, "mean_scattering_rates_of_phonons_at_300_K_per_ns": {"0.5 THz": {"by_the_defects": 0.037, "by_their_mass_alone": 0.00075, "by_their_bonds_alone": 0.036, "in_the_pure_crystal": 0.68}, "1 THz": {"by_the_defects": 0.63, "by_their_mass_alone": 0.013, "by_their_bonds_alone": 0.61, "in_the_pure_crystal": 1.9}, "1.5 THz": {"by_the_defects": 3.9, "by_their_mass_alone": 0.084, "by_their_bonds_alone": 3.7, "in_the_pure_crystal": 2.6}, "2 THz": {"by_the_defects": 24, "by_their_mass_alone": 0.42, "by_their_bonds_alone": 19, "in_the_pure_crystal": 3.8}, "3 THz": {"by_the_defects": 140, "by_their_mass_alone": 6.7, "by_their_bonds_alone": 140, "in_the_pure_crystal": 22}, "4 THz": {"by_the_defects": 73, "by_their_mass_alone": 5.6, "by_their_bonds_alone": 69, "in_the_pure_crystal": 30}}}, "lowest_resonance": {"frequency_THz": 2.4}, "the_guest's_neighbours": [{"to": "4 Si", "distance_Å": 2.49, "stretching_constant_eV_per_Å2": 9.5}], "Ge's_neighbours_in_the_pure_crystal": [{"to": "4 Si", "distance_Å": 2.4, "stretching_constant_eV_per_Å2": 7.7}], "principal_stiffnesses_against_moving_that_atom_alone_eV_per_Å2": {"Nb": [14.0, 14.0, 14.0], "Ge in the pure crystal": [13.1, 13.1, 13.1]}}, "PBEsol": {"mean_conductivity_at_300_K_without_free_carriers_W_per_m_K": {"pure": 107, "1e17 per cm³": 107, "1e18 per cm³": 103, "1e19 per cm³": 81.4, "1e20 per cm³": 43.0, "1e21 per cm³": 17.3}, "defects_per_cm3_that_lower_it_by": {"a tenth": 2.7e+18, "half": 5.2e+19}, "with_1e20_defects_per_cm3": {"fall_at_300_K_percent": 60, "added_thermal_resistivity_at_300_K_m_K_per_kW": 14, "conductivity_at_300_K_with_part_of_the_scattering_W_per_m_K": {"the change of mass alone": 96.7, "the change of the bonds alone": 44.2}, "other_conductivities_W_per_m_K": {"at 200 K": {"pure": 168, "with_defects": 60.7}, "at 400 K": {"pure": 77.5, "with_defects": 34.4}, "at 600 K": {"pure": 48.1, "with_defects": 25.1}, "with boundaries that limit free paths to 20 nm, at 300 K": {"pure": 9.7, "with_defects": 6.88}, "with boundaries that limit free paths to 100 nm, at 300 K": {"pure": 26.1, "with_defects": 13.4}, "with boundaries that limit free paths to 1000 nm, at 300 K": {"pure": 61.0, "with_defects": 23.4}}, "below_which_half_of_the_heat_is_carried_by_relaxation_times_at_300_K": {"frequency_THz": {"pure": 1.9}, "free_path_nm": {"pure": 840}}, "mean_scattering_rates_of_phonons_at_300_K_per_ns": {"0.5 THz": {"by_the_defects": 0.061, "by_their_mass_alone": 0.00096, "by_their_bonds_alone": 0.059, "in_the_pure_crystal": 0.9}, "1 THz": {"by_the_defects": 1.1, "by_their_mass_alone": 0.018, "by_their_bonds_alone": 1.1, "in_the_pure_crystal": 2.1}, "1.5 THz": {"by_the_defects": 7.9, "by_their_mass_alone": 0.12, "by_their_bonds_alone": 7.4, "in_the_pure_crystal": 2.7}, "2 THz": {"by_the_defects": 150, "by_their_mass_alone": 0.86, "by_their_bonds_alone": 94, "in_the_pure_crystal": 7.5}, "3 THz": {"by_the_defects": 88, "by_their_mass_alone": 7.1, "by_their_bonds_alone": 87, "in_the_pure_crystal": 34}, "4 THz": {"by_the_defects": 71, "by_their_mass_alone": 5.3, "by_their_bonds_alone": 70, "in_the_pure_crystal": 35}}}, "lowest_resonance": {"frequency_THz": 2.1}, "the_guest's_neighbours": [{"to": "4 Si", "distance_Å": 2.48, "stretching_constant_eV_per_Å2": 9.4}], "Ge's_neighbours_in_the_pure_crystal": [{"to": "4 Si", "distance_Å": 2.41, "stretching_constant_eV_per_Å2": 7.2}], "principal_stiffnesses_against_moving_that_atom_alone_eV_per_Å2": {"Nb": [13.5, 13.5, 13.5], "Ge in the pure crystal": [12.0, 12.0, 12.0]}}}, "agreement": "At 300 K, 1e20 of these defects per cm³ lower the mean conductivity by 60% in r²SCAN, 61% in HSE06 and 60% in PBEsol. So the methods roughly agree on the added resistivity, whose largest value is 1.21 times the smallest. Beside that of the Ge that it replaces, the guest's mean stiffness is 10% higher in r²SCAN, 7% higher in HSE06 and 13% higher in PBEsol. In every method the change of the bonds alone scatters more than that of mass. The lowest resonance is at 2.5 THz in r²SCAN, 2.4 THz in HSE06 and 2.1 THz in PBEsol.", "structure": {"host": {"cell_in_Å": {"r²SCAN": {"a": 5.553}, "HSE06": {"a": 5.546}, "PBEsol": {"a": 5.56}}, "sites_in_r²SCAN": [["Ge", "4a", 0.0, 0.0, 0.0], ["Si", "4c", 0.25, 0.25, 0.25]], "starting_structure": "a calculated one from the Materials Project"}, "the_guest's_place_in_r²SCAN_as_fractions_of_the_cell": [0.0, 0.0, 0.0], "nearby_atoms_in_r²SCAN_in_Å_from_the_guest_with_x_along_a_and_y_in_the_plane_of_a_and_b": [["Nb", 0.0, 0.0, 0.0], ["Si", 1.44, 1.44, 1.44], ["Si", -1.44, -1.44, 1.44], ["Si", -1.44, 1.44, -1.44], ["Si", 1.44, -1.44, -1.44], ["Ge", 2.8, 2.8, 0.01], ["Ge", -2.8, -2.8, 0.01], ["Ge", -2.8, 0.01, -2.8], ["Ge", -0.01, 2.8, -2.8], ["Ge", 2.8, 0.01, 2.8], ["Ge", -0.01, -2.8, 2.8], ["Ge", 2.8, -2.8, -0.01], ["Ge", 0.01, -2.8, -2.8], ["Ge", 2.8, -0.01, -2.8], ["Ge", -2.8, 2.8, -0.01], ["Ge", -2.8, -0.01, 2.8], ["Ge", 0.01, 2.8, 2.8]]}, "notes": {"on all the methods": ["These values are for this defect alone, spread at random, with no clusters or precipitates. The higher concentrations may be far more than the crystal can dissolve.", "A charged defect comes with free carriers or with other defects that balance its charge, and their own scattering is left out, as is any heat that carriers conduct. For a shallow dopant, the free carriers can scatter more than the dopant does.", "Scattering by the defect's spin, or by its hopping between equivalent distortions, is left out.", "Spin–orbit coupling is left out.", "In r²SCAN, the added resistivity at 1e20 per cm³ changes by 1.3% without the finest mesh of wavevectors, by relaxation times, and by 0.32% if the second neighbours' own force constants come from the strain alone.", "In the small supercell, one k-point leaves a force of up to 0.20 eV/Å in r²SCAN on the structure that was relaxed with several. So the defect feels its periodic images strongly there, and the other methods' differences from r²SCAN are less sure.", "The real material's atoms are disordered, which scatters phonons strongly. This ordered model conducts much better, so a defect lowers its conductivity by a larger share.", "The pure crystal's own force constants and scattering rates were calculated once beforehand, in 105 core-hours, which the runs below leave out.", "VASP prints its BRMIX warning once in a charged cell's first, rough run, since that starts from neutral atoms' density. That one is harmless."], "on r²SCAN": ["Left free, it lost some of the symmetry of r²SCAN's structure in the small supercell, but gained under 1 meV by that. The single k-point lacks that symmetry too and is the likely cause, so it was relaxed again with the symmetry held, and that is the structure used."]}, "run_times": ["r²SCAN relaxation in VASP, 3 runs (64 to 216 atoms): 495 to 2,220 s each on 32 vCPUs (AMD EPYC, Intel Xeon).", "r²SCAN relaxation in VASP (64 atoms): 86 s on 16 vCPUs (Intel Xeon).", "r²SCAN force constants in VASP (64 atoms): 988 s on 16 vCPUs (AMD EPYC).", "the change in the force constants, and the supercell's stability, 4 runs: 1 to 2 s each on 4 vCPUs (AMD EPYC, Intel Xeon).", "r²SCAN force constants in VASP, 2 runs (216 atoms): 3,290 to 3,808 s each on 32 vCPUs (AMD EPYC).", "the change in the force constants, matched between the supercells, 3 runs: 1 to 2 s each on 4 vCPUs (Intel Xeon).", "the T-matrix, and the Boltzmann equation in phono3py, 3 runs: 307 to 353 s each on 16 vCPUs (AMD EPYC, Intel Xeon).", "the scattering's phase shifts, for any resonances, 3 runs: 71 to 78 s each on 16 vCPUs (Intel Xeon).", "HSE06 relaxation in VASP (64 atoms): 616 s on 16 vCPUs (AMD EPYC).", "HSE06 single point, with the orbitals' phases, in VASP (64 atoms): 301 s on 16 vCPUs (AMD EPYC).", "HSE06 force constants in VASP, 2 runs (64 atoms): 1,343 to 1,701 s each on 16 vCPUs (AMD EPYC, Intel Xeon).", "PBEsol relaxation in VASP (64 atoms): 96 s on 16 vCPUs (AMD EPYC).", "PBEsol force constants in VASP (64 atoms): 420 s on 16 vCPUs (AMD EPYC)."]}